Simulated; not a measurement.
{"formula": "Mn4SiO4(TeO3)Br2", "space_group": "P2_1/m", "property": "phonon spectrum", "method": {"name": "harmonic phonons by finite displacements in r²SCAN+U+rVV10", "program": "The DFT code for the forces and phonopy 4.13 for the interpolation, with our own scripts for the force constants and sums", "known_error": "In our tests of r²SCAN on magnetic insulators, mostly with a U, the highest optical frequency at Γ, without any longitudinal shift, was typically 1% from the measured one and at worst 35% (17 crystals), and the entropy, which lacks the spins' part, up to 22% too low (4)."}, "notes": ["The force constants are from frozen waves at 8 distinct wavevectors, on a superlattice that is at least 11 Å across.", "Its magnetic state has less symmetry than its space group, as has any distortion that comes with it, which can split modes, and where it makes two kinds of one named point, the softer is listed.", "The LO–TO splitting is from Born charges and ε∞ found by perturbation theory with PBEsol+U, on the crystal as relaxed in PBEsol+U, with a U of 3.9 eV on Mn, so the longitudinal modes and the highest frequency are less sure than the rest.", "The optical frequencies at Γ are without the shift of the longitudinal modes.", "The sums over the modes are given whether or not the crystal survives to each temperature, and leave out anharmonicity, thermal expansion and the spins' part.", "An instability between the calculated wavevectors could be missed, as could a weak one to a uniform strain.", "The Debye temperature is that of a Debye spectrum with the same mean frequency, and can lie far from the usual one, which rests on the sound waves.", "The dispersion's lines are in the reciprocal axes of the conventional cell, and run from Γ up to the wave that doubles the primitive cell. A point with * is interpolated, which is least sure for the lowest branches, and can make a real mode imaginary. At ζ = 0 the longitudinal modes have their shift for that direction. The moments make some equivalent directions unlike. Each line is only one of those, and its indices don't say which.", "Wavevectors q are in the reciprocal axes of the conventional cell.", "The values leave out spin–orbit coupling.", "The remaining notes are on the crystal's structure and ground state.", "In our tests on oxides of divalent Mn or Ni, the gap in r²SCAN with a U was mostly too narrow, by up to 1.8 eV.", "r²SCAN+U+rVV10 can choose the wrong magnetic order, or give one to a crystal that really has none."], "caution": "Some of these results are doubtful; see the notes after them.", "values": {"has_imaginary_modes": null, "highest_frequency_cm-1": 965, "optical_frequencies_at_gamma_cm-1": [30, 44, 54, 63, 65, 68, 74, 77, 79, 80, 86, 87, 88, 95, 97, 105, 112, 114, 118, 120, 121, 124, 127, 147, 151, 162, 170, 175, 178, 181, 183, 184, 185, 188, 191, 196, 206, 209, 214, 220, 235, 235, 237, 239, 252, 260, 260, 261, 275, 278, 280, 330, 330, 332, 342, 373, 375, 380, 383, 391, 396, 406, 438, 447, 459, 467, 473, 479, 482, 512, 534, 540, 583, 630, 640, 658, 659, 737, 738, 851, 855, 861, 890, 897, 898, 913, 927], "highest_longitudinal_frequency_at_gamma_cm-1": 965, "frequencies_at_zone_boundary_cm-1": {"q = (0, 0, 1/2)": [12, 26, 28, 37, 38, 45, 54, 64, 67, 72, 79, 81, 82, 89, 90, 95, 96, 103, 104, 105, 117, 118, 119, 121, 126, 127, 147, 151, 171, 172, 175, 176, 181, 186, 187, 188, 190, 194, 206, 207, 210, 214, 223, 235, 236, 240, 241, 256, 260, 260, 269, 275, 280, 296, 330, 331, 334, 342, 373, 380, 380, 383, 393, 396, 406, 438, 447, 466, 474, 479, 481, 482, 514, 534, 540, 583, 640, 641, 658, 659, 737, 742, 851, 855, 861, 891, 897, 898, 913, 965], "q = (1/2, 0, 0)": [25, 50, 59, 60, 65, 65, 68, 72, 74, 74, 77, 78, 81, 83, 94, 100, 106, 108, 113, 113, 114, 115, 141, 143, 145, 146, 150, 154, 157, 163, 167, 170, 172, 181, 182, 190, 193, 201, 206, 212, 212, 212, 213, 215, 223, 229, 229, 248, 266, 269, 270, 270, 293, 296, 312, 333, 336, 339, 359, 375, 378, 388, 391, 398, 419, 431, 442, 461, 462, 474, 478, 486, 532, 535, 537, 580, 647, 658, 659, 659, 732, 732, 849, 857, 876, 879, 901, 908, 917, 949], "q = (1/2, 0, 1/2)": [25, 58, 60, 60, 62, 64, 65, 67, 71, 75, 75, 76, 78, 91, 94, 96, 106, 110, 113, 114, 118, 118, 138, 143, 143, 148, 150, 154, 156, 165, 167, 168, 170, 182, 184, 190, 194, 200, 207, 212, 212, 213, 214, 214, 222, 228, 229, 248, 266, 268, 269, 270, 291, 297, 315, 333, 336, 339, 357, 375, 378, 386, 391, 398, 421, 431, 442, 460, 462, 473, 479, 486, 532, 535, 537, 580, 652, 654, 658, 659, 732, 732, 849, 857, 876, 880, 901, 908, 918, 949], "q = (0, 1/2, 1/2)": [40, 41, 45, 46, 54, 55, 65, 66, 74, 75, 81, 81, 86, 86, 90, 90, 104, 104, 111, 111, 118, 118, 132, 132, 143, 144, 152, 153, 161, 161, 165, 165, 183, 183, 187, 189, 191, 192, 214, 214, 217, 218, 221, 222, 230, 231, 245, 245, 257, 258, 267, 267, 274, 276, 331, 331, 337, 338, 361, 361, 379, 380, 404, 404, 428, 430, 456, 457, 468, 469, 480, 480, 522, 522, 579, 579, 628, 628, 687, 687, 735, 736, 852, 853, 866, 867, 900, 900, 942, 944], "q = (0, 1/2, 0)": [42, 43, 52, 52, 54, 55, 60, 61, 74, 74, 82, 82, 84, 84, 89, 89, 103, 104, 109, 109, 119, 120, 130, 131, 144, 145, 152, 153, 161, 161, 166, 167, 182, 183, 186, 187, 191, 191, 211, 211, 219, 219, 221, 222, 232, 232, 246, 246, 257, 258, 267, 267, 274, 276, 329, 330, 339, 339, 364, 364, 376, 376, 403, 404, 430, 431, 456, 456, 468, 468, 480, 480, 522, 522, 579, 579, 628, 628, 687, 688, 736, 736, 852, 852, 865, 867, 900, 900, 942, 944], "q = (1/2, 1/2, 0)": [48, 49, 54, 54, 68, 68, 69, 69, 80, 80, 81, 81, 85, 86, 100, 100, 112, 112, 119, 120, 136, 139, 140, 140, 143, 143, 146, 148, 159, 160, 170, 170, 181, 181, 188, 189, 198, 199, 204, 204, 212, 212, 219, 220, 242, 242, 247, 250, 260, 260, 278, 278, 279, 280, 313, 313, 329, 329, 365, 366, 377, 377, 389, 390, 431, 431, 456, 456, 462, 463, 479, 479, 528, 528, 575, 575, 640, 640, 672, 672, 729, 729, 854, 854, 870, 871, 911, 912, 931, 933], "q = (1/2, 1/2, 1/2)": [51, 53, 55, 56, 63, 63, 69, 70, 74, 74, 82, 82, 88, 88, 100, 100, 114, 114, 120, 121, 134, 137, 141, 141, 143, 143, 145, 147, 160, 160, 171, 171, 181, 181, 186, 188, 198, 199, 206, 206, 212, 212, 219, 219, 242, 243, 248, 250, 259, 259, 277, 277, 279, 281, 313, 314, 330, 330, 364, 365, 377, 378, 389, 390, 431, 431, 456, 456, 462, 463, 479, 479, 528, 528, 575, 575, 640, 641, 671, 672, 729, 729, 854, 854, 870, 871, 911, 912, 931, 933]}, "dispersion_cm-1": {"(ζ, 0, 0)": {"ζ = 0": [0, 0, 0, 30, 44, 54, 63, 65, 70, 74, 77, 79, 80, 86, 87, 88, 95, 97, 108, 114, 115, 119, 120, 121, 125, 127, 147, 151, 167, 170, 175, 179, 181, 183, 185, 188, 191, 193, 196, 207, 214, 214, 220, 235, 235, 237, 239, 258, 260, 260, 263, 275, 280, 280, 330, 331, 342, 344, 373, 380, 383, 388, 391, 396, 406, 438, 455, 462, 467, 473, 479, 482, 516, 534, 540, 583, 640, 658, 659, 660, 737, 739, 851, 855, 861, 897, 898, 911, 913, 934], "ζ = 1/4*": [24, 36, 43, 51, 54, 62, 65, 69, 73, 75, 76, 77, 80, 86, 92, 95, 101, 105, 114, 117, 119, 120, 126, 132, 137, 141, 149, 150, 162, 166, 168, 172, 173, 183, 186, 190, 192, 197, 197, 208, 209, 212, 213, 227, 228, 229, 232, 246, 262, 267, 274, 276, 287, 288, 330, 333, 336, 338, 374, 374, 379, 385, 389, 403, 407, 440, 443, 460, 467, 472, 480, 482, 527, 535, 539, 581, 642, 658, 658, 660, 733, 736, 849, 856, 867, 892, 899, 910, 914, 941], "ζ = 1/2": [25, 50, 59, 60, 65, 65, 68, 72, 74, 74, 77, 78, 81, 83, 94, 100, 106, 108, 113, 113, 114, 115, 141, 143, 145, 146, 150, 154, 157, 163, 167, 170, 172, 181, 182, 190, 193, 201, 206, 212, 212, 212, 213, 215, 223, 229, 229, 248, 266, 269, 270, 270, 293, 296, 312, 333, 336, 339, 359, 375, 378, 388, 391, 398, 419, 431, 442, 461, 462, 474, 478, 486, 532, 535, 537, 580, 647, 658, 659, 659, 732, 732, 849, 857, 876, 879, 901, 908, 917, 949]}, "(0, ζ, 0)": {"ζ = 0": [0, 0, 0, 37, 44, 54, 63, 65, 68, 75, 77, 79, 85, 87, 88, 88, 95, 97, 105, 112, 114, 119, 120, 121, 124, 127, 147, 151, 162, 170, 177, 179, 181, 183, 184, 185, 188, 191, 196, 206, 209, 214, 220, 235, 235, 238, 239, 253, 260, 261, 273, 275, 278, 280, 330, 331, 342, 360, 373, 375, 383, 389, 391, 396, 406, 438, 447, 459, 467, 473, 479, 482, 512, 534, 560, 583, 630, 640, 659, 686, 737, 738, 851, 855, 861, 890, 897, 913, 926, 928], "ζ = 1/4*": [24, 32, 38, 50, 51, 57, 59, 62, 72, 75, 78, 78, 83, 87, 90, 92, 98, 102, 110, 112, 112, 119, 120, 125, 134, 138, 154, 156, 160, 164, 167, 175, 176, 180, 184, 186, 194, 197, 200, 203, 212, 223, 224, 227, 233, 236, 243, 250, 255, 259, 268, 272, 274, 279, 331, 334, 340, 348, 365, 375, 378, 380, 398, 406, 410, 439, 452, 464, 465, 468, 473, 483, 514, 531, 570, 582, 629, 634, 671, 690, 736, 737, 851, 855, 861, 879, 896, 908, 935, 937], "ζ = 1/2": [42, 43, 52, 52, 54, 55, 60, 61, 74, 74, 82, 82, 84, 84, 89, 89, 103, 104, 109, 109, 119, 120, 130, 131, 144, 145, 152, 153, 161, 161, 166, 167, 182, 183, 186, 187, 191, 191, 211, 211, 219, 219, 221, 222, 232, 232, 246, 246, 257, 258, 267, 267, 274, 276, 329, 330, 339, 339, 364, 364, 376, 376, 403, 404, 430, 431, 456, 456, 468, 468, 480, 480, 522, 522, 579, 579, 628, 628, 687, 688, 736, 736, 852, 852, 865, 867, 900, 900, 942, 944]}, "(0, 0, ζ)": {"ζ = 0": [0, 0, 0, 30, 44, 54, 63, 65, 68, 74, 79, 80, 83, 87, 88, 89, 95, 97, 106, 114, 114, 119, 120, 121, 124, 127, 147, 151, 170, 172, 175, 178, 181, 183, 185, 188, 191, 196, 201, 207, 214, 216, 220, 235, 237, 239, 241, 256, 260, 260, 268, 275, 280, 294, 330, 331, 334, 342, 373, 380, 382, 384, 391, 396, 406, 438, 447, 467, 473, 479, 480, 482, 514, 534, 540, 583, 640, 640, 658, 659, 737, 742, 851, 855, 861, 891, 897, 898, 913, 965], "ζ = 1/4*": [8, 16, 24, 28, 45, 47, 61, 64, 68, 73, 79, 81, 81, 87, 89, 95, 95, 97, 105, 109, 116, 118, 119, 121, 125, 127, 147, 151, 170, 172, 175, 177, 181, 185, 186, 188, 191, 195, 203, 206, 213, 214, 222, 235, 236, 240, 241, 256, 260, 260, 268, 275, 280, 295, 330, 331, 334, 342, 373, 380, 381, 383, 392, 396, 406, 438, 447, 466, 473, 479, 481, 482, 514, 534, 540, 583, 640, 640, 658, 659, 737, 742, 851, 855, 861, 891, 897, 898, 913, 965], "ζ = 1/2": [12, 26, 28, 37, 38, 45, 54, 64, 67, 72, 79, 81, 82, 89, 90, 95, 96, 103, 104, 105, 117, 118, 119, 121, 126, 127, 147, 151, 171, 172, 175, 176, 181, 186, 187, 188, 190, 194, 206, 207, 210, 214, 223, 235, 236, 240, 241, 256, 260, 260, 269, 275, 280, 296, 330, 331, 334, 342, 373, 380, 380, 383, 393, 396, 406, 438, 447, 466, 474, 479, 481, 482, 514, 534, 540, 583, 640, 641, 658, 659, 737, 742, 851, 855, 861, 891, 897, 898, 913, 965]}}, "density_of_states": {"bin_width_cm-1": 50, "percent_of_modes": [3, 15, 11, 13, 11, 7, 4, 6, 3, 6, 3, 2, 2, 2, 2, 0, 0, 4, 4, 0]}, "mean_frequency_cm-1": 322, "mean_frequency_by_element_cm-1": {"Mn": 181, "Si": 576, "O": 451, "Te": 172, "Br": 98}, "debye_temperature_of_the_mean_frequency_K": 617, "widest_gap_cm-1": 106, "branch_groups": [{"branches": 54, "range_cm-1": [0, 297], "kinetic_energy_percent": {"Mn": 41, "O": 25, "Br": 22}}, {"branches": 18, "range_cm-1": [309, 486], "kinetic_energy_percent": {"O": 80, "Mn": 10}}, {"branches": 4, "range_cm-1": [512, 583], "kinetic_energy_percent": {"O": 79, "Si": 17}}, {"branches": 4, "range_cm-1": [628, 690], "kinetic_energy_percent": {"O": 92}}, {"branches": 2, "range_cm-1": [729, 743], "kinetic_energy_percent": {"O": 95}}, {"branches": 8, "range_cm-1": [849, 965], "kinetic_energy_percent": {"O": 69, "Si": 31}}], "zero_point_energy_meV_per_atom": 59.8, "vibrational_free_energy_meV_per_atom": {"50 K": 59, "100 K": 56, "200 K": 43, "298 K": 21, "600 K": -84, "1000 K": -278}, "vibrational_entropy_J_per_K_mol_atoms": {"50 K": 2.9, "100 K": 8.3, "200 K": 17.8, "298 K": 25.1, "600 K": 40.3, "1000 K": 52.5}, "isochoric_heat_capacity_J_per_K_mol_atoms": {"50 K": 5.1, "100 K": 10.6, "200 K": 16.7, "298 K": 19.8, "600 K": 23.2, "1000 K": 24.3}, "isochoric_specific_heat_at_298_K_J_per_g_K": 0.458, "mean_on_site_force_constant_N_per_m": {"Mn": 136, "Si": 699, "O": 244, "Te": 413, "Br": 57}, "rms_displacement_along_one_axis_at_298_K_Å": null, "rms_displacement_along_one_axis_at_0_K_Å": null, "rms_displacement_by_axis_at_298_K_Å": null}, "structure": {"cell": {"a": 5.546, "b": 6.452, "c": 12.788, "beta": 93.67}, "sites": [["Mn", "2e", 0.0407, 0.25, 0.3218], ["Mn", "2e", 0.1495, 0.25, 0.8338], ["Mn", "4f", 0.3565, 0.0047, 0.133], ["Si", "2e", 0.8448, 0.25, 0.061], ["O", "2e", 0.1206, 0.25, 0.1143], ["O", "2e", 0.4909, 0.25, 0.7642], ["O", "2e", 0.848, 0.25, 0.9323], ["O", "4f", 0.1048, 0.5475, 0.2726], ["O", "4f", 0.2934, 0.5363, 0.9091], ["Te", "2e", 0.7051, 0.25, 0.652], ["Br", "2e", 0.1545, 0.25, 0.5196], ["Br", "2e", 0.5764, 0.25, 0.3233]], "relaxed_in": "r²SCAN+U+rVV10 (U = 1.7 eV on Mn)", "starting_structure": "a measured one from the Crystallography Open Database"}, "ground_state": {"method": "r²SCAN+U+rVV10", "program": "dft", "energy_above_hull_meV_per_atom": 0, "magnetic_order": "antiferromagnetic"}, "notes_on_the_results": {"notes": ["The zone's boundary is listed only where a wave doubles the cell. The softest mode there has 40% of its kinetic energy on Mn, 24% on Te, 20% on O and 11% on Br, and moves the atoms mostly along b.", "A mode at Γ or on the zone's boundary is too soft, beside the calculation's noise, to be sure of its frequency or that it's real, so the displacements are unsettled and may be far off, and the sums at 50 to 200 K are less sure than the rest.", "The forces are those of its calculated antiferromagnetic order at 0 K.", "The remaining notes are on the crystal's structure and ground state.", "In its magnetic order, a distortion strains the crystal by up to 0.2% and shifts atoms by up to 0.02 Å, which is averaged out in the structure that is given."]}, "run_times": {"this_property": ["r²SCAN+U+rVV10 single point, 415 runs (spin-polarised): from 33 s (60 atoms, 32 k-points) to 7.9 min (120 atoms, 16 k-points) on 16 vCPUs, summing to 22 h.", "PBEsol+U single point (60 atoms, 12 k-points, spin-polarised): 32 s on 16 vCPUs (Intel Xeon).", "PBEsol+U relaxation, 2 runs (60 atoms, spin-polarised): 1.8 min (48 k-points, 2 steps) and 2.1 min (12 k-points, 10 steps) on 16 vCPUs.", "PBEsol+U single point with band energies, 2 runs (60 atoms, 48 k-points, spin-polarised): 2.7 min (bands at 31 k-points) and 3.4 min (bands at 63 k-points) on 16 vCPUs (Intel Xeon).", "PBEsol+U DFPT permittivity and Born charges with their ground state (60 atoms, 20 k-points, further k-points of its own for the field's response, spin-polarised): 6.5 min on 16 vCPUs (Intel Xeon).", "phonopy, phonon spectrum and thermal properties from given force constants (30 atoms): 12 s on 4 vCPUs (AMD EPYC).", "phonopy, phonon density of states from given force constants (30 atoms): 4 s on 4 vCPUs (AMD EPYC).", "phonopy, phonon dispersion from given force constants (30 atoms): 2 s on 4 vCPUs (AMD EPYC).", "Together these used 349 vCPU-hours."]}}